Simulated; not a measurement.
{"formula": "V2Ir2GeSi", "space_group": "Pm", "property": "Mössbauer parameters", "of": {"nucleus": "193Ir"}, "method": {"name": "r²SCAN", "program": "dft", "known_error": "These runs use's own PAW data, which differ from the ground state's."}, "notes": ["Spin–orbit coupling is left out, which can move the gradients at and beside Ir. In our tests it moved some heavy elements' by next to nothing, and Bi's in Bi₂Se₃ by over half.", "Where the asymmetry is near 1, the signs and Vzz's axis say little.", "The remaining notes are on the crystal's structure and ground state.", "In an intermetallic compound, boride, carbide or silicide of a transition metal, the gap in r²SCAN can be too wide as well as too narrow."], "values": {"sites": {"Ir1": {"isomer_shift_mm_per_s": 1.72, "quadrupole_splitting_mm_per_s": 0.7, "Vzz_1e21_V_per_m2": 4.51, "asymmetry": 0.21, "Vzz_axis": "along c (along its bonds to Ge and V)"}, "Ir2": {"isomer_shift_mm_per_s": 1.71, "quadrupole_splitting_mm_per_s": 0.72, "Vzz_1e21_V_per_m2": 4.66, "asymmetry": 0.08, "Vzz_axis": "along a (along its bonds to Ge and V)"}, "Ir3": {"isomer_shift_mm_per_s": 1.44, "quadrupole_splitting_mm_per_s": -0.14, "Vzz_1e21_V_per_m2": -0.9, "asymmetry": 0.34, "Vzz_axis": "at 38° to its shortest bond (to Ge)"}, "Ir4": {"isomer_shift_mm_per_s": 1.64, "quadrupole_splitting_mm_per_s": -0.84, "Vzz_1e21_V_per_m2": -5.04, "asymmetry": 0.68, "Vzz_axis": "along b"}, "Ir5": {"isomer_shift_mm_per_s": 1.55, "quadrupole_splitting_mm_per_s": -0.69, "Vzz_1e21_V_per_m2": -4.48, "asymmetry": 0.03, "Vzz_axis": "along c (along its bonds to Si and V)"}, "Ir6": {"isomer_shift_mm_per_s": 1.73, "quadrupole_splitting_mm_per_s": 0.81, "Vzz_1e21_V_per_m2": 5.2, "asymmetry": 0.28, "Vzz_axis": "along its bonds to Ge and V"}, "Ir7": {"isomer_shift_mm_per_s": 1.63, "quadrupole_splitting_mm_per_s": 0.82, "Vzz_1e21_V_per_m2": 4.88, "asymmetry": 0.73, "Vzz_axis": "along b"}, "Ir8": {"isomer_shift_mm_per_s": 1.62, "quadrupole_splitting_mm_per_s": 0.76, "Vzz_1e21_V_per_m2": 4.41, "asymmetry": 0.86, "Vzz_axis": "along b"}}, "mean_isomer_shift_mm_per_s": 1.63}, "structure": {"cell": {"a": 9.967, "b": 4.066, "c": 9.972, "beta": 109.44}, "sites": [["V", "1a", 0, 0, 0], ["V", "1a", 0.2478, 0, 0.7504], ["V", "1a", 0.4976, 0, 0.4963], ["V", "1a", 0.7503, 0, 0.2491], ["V", "1b", 0.124, 0.5, 0.3727], ["V", "1b", 0.3738, 0.5, 0.1236], ["V", "1b", 0.6251, 0.5, 0.875], ["V", "1b", 0.8726, 0.5, 0.6241], ["Ir", "1a", 0.0011, 0, 0.2465], ["Ir", "1a", 0.246, 0, 0.9994], ["Ir", "1a", 0.499, 0, 0.7491], ["Ir", "1a", 0.7437, 0, 0.4947], ["Ir", "1b", 0.1223, 0.5, 0.6287], ["Ir", "1b", 0.3727, 0.5, 0.3681], ["Ir", "1b", 0.6294, 0.5, 0.1278], ["Ir", "1b", 0.8776, 0.5, 0.8779], ["Ge", "1a", 0.4995, 0, 0.0001], ["Ge", "1a", 0.7495, 0, 0.749], ["Ge", "1a", 0.9978, 0, 0.4983], ["Ge", "1b", 0.3723, 0.5, 0.622], ["Si", "1a", 0.249, 0, 0.2478], ["Si", "1b", 0.1239, 0.5, 0.8756], ["Si", "1b", 0.6232, 0.5, 0.3726], ["Si", "1b", 0.8759, 0.5, 0.1248]], "relaxed_in": "r²SCAN", "starting_structure": "a calculated one from the Open Quantum Materials Database"}, "ground_state": {"method": "r²SCAN", "program": "dft", "energy_above_hull_meV_per_atom": 30, "magnetic_order": "none"}, "notes_on_the_results": {"notes": ["The parameters are for atoms at rest. Velocities are for the γ ray of 73 keV. The splitting has the sign of eQVzz, for the ground level's tabulated quadrupole moment Q of +751 mb (Stone, IAEA, INDC(NDS)-0833, 2021). A site's number counts its element's sites in the structure's order.", "By Löwdin's projections in the DFT code, Ir4's d orbitals hold 7.98 electrons, and dxy + dx²−y² − (dxz + dyz)/2 − dz² is −0.01, with z along the axis of Vzz; Ir6's d orbitals hold 7.97 electrons, and dxy + dx²−y² − (dxz + dyz)/2 − dz² is +0.01, with z along the axis of Vzz; Ir7's d orbitals hold 7.98 electrons, and dxy + dx²−y² − (dxz + dyz)/2 − dz² is +0.01, with z along the axis of Vzz. These counts move charge from anions to cations, so they compare only between sites with like neighbours, and to about 0.03 electron. A positive imbalance makes Vzz more positive, but uneven p orbitals, which aren't counted, often outweigh it.", "The isomer shift is against Ir metal, from the density at the nucleus by a straight line that is fitted to the measured shifts of 7 sites. So few sites make the known error itself unsure, and five of them are complex ions, which we calculated in salts of our own choice."]}, "run_times": {"this_property": ["r²SCAN single point with electric field gradients (24 atoms, 100 k-points): 44 s on 4 vCPUs (Intel Xeon).", "r²SCAN single point (24 atoms, 100 k-points): 52 s on 16 vCPUs (AMD EPYC).", "Together these used 17 vCPU-minutes."]}}